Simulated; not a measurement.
{"formula": "Ba2MgCu3As4", "space_group": "P-4m2", "property": "plasma frequency and Fermi velocity", "method": {"name": "r²SCAN", "program": "The DFT code and BoltzTraP2 26.3.1", "known_error": "In our tests on 28 metals, its plasma frequencies missed the measured ones by 13% in the median and were mostly too high, most of all in the magnets Fe and FeSn, at 1.7 and 2.6 times the measured."}, "notes": ["BoltzTraP2 interpolated the bands from 654 irreducible k-points. The sums over the Fermi surface are at 300 K, without spin–orbit coupling. The plasma frequency is Drude's, unscreened. All electrons are taken to have one mean free path λ, which isn't calculated. Correlations that make electrons heavier are left out."], "values": {"plasma_frequency_eV": 4.01, "rms_fermi_velocity_1e5_m_per_s": 9.11, "resistivity_times_mean_free_path_1e-16_ohm_m2": 30.4, "lowest_plasma_frequency_eV": 0.81, "highest_plasma_frequency_eV": 4.88, "resistivity_times_mean_free_path_along_best_axis_1e-16_ohm_m2": 21.0, "resistivity_times_mean_free_path_along_worst_axis_1e-16_ohm_m2": 279}, "structure": {"cell": {"a": 4.47, "c": 10.49}, "sites": [["Ba", "2g", 0, 0.5, 0.2591], ["Mg", "1a", 0, 0, 0], ["Cu", "1b", 0.5, 0.5, 0], ["Cu", "2g", 0, 0.5, 0.6106], ["As", "1c", 0.5, 0.5, 0.5], ["As", "1d", 0, 0, 0.5], ["As", "2g", 0, 0.5, 0.8608]], "relaxed_in": "r²SCAN", "starting_structure": "a calculated one from the Alexandria database"}, "ground_state": {"method": "r²SCAN", "program": "dft", "energy_above_hull_meV_per_atom": 30, "magnetic_order": "none"}, "notes_on_the_results": {"notes": ["The plasma frequency is 4.88 eV in the ab plane and 0.81 along c, with a root mean square of 4.01. On their own k-mesh, these sums have 0.16 states per eV and atom at the Fermi level.", "The resistivity times λ is 21.0 × 10⁻¹⁶ Ω m² in the ab plane and 279 along c, with a harmonic mean of 30.4."]}, "run_times": {"this_property": ["r²SCAN single point with band energies (10 atoms, 256 k-points, bands at 50 k-points): 35 s on 4 vCPUs (AMD EPYC).", "r²SCAN single point with band energies, 6 runs (10 atoms, 256 k-points): from 17 s (bands at 105 k-points) to 39 s (bands at 320 k-points) on 16 vCPUs (AMD EPYC), summing to 3.1 min.", "BoltzTraP2, band interpolation and Boltzmann transport, 4 runs (10 atoms, 6 bands): from 6 s (105 irreducible k-points) to 9 s (654 irreducible k-points) on 4 vCPUs (AMD EPYC), summing to 30 s.", "Together these used 54 vCPU-minutes."]}}